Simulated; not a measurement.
{"film": "amorphous In–Ga–Zn oxide (In:Ga:Zn = 2:1:2)", "defect": "an oxygen vacancy", "method": "Plane-wave PAW DFT in VASP 6.6.1, with the potentials In_d, Ga_d_GW, Zn, O and H, at 450 eV, in a periodic amorphous cell of about 72 metal atoms, made self-consistent at the one k-point (¼, ¼, ¼). Each run begins with a rough one in PBEsol, which in a charged cell gives a BRMIX warning, as it starts from neutral atoms. Every run is a single point at a structure that r²SCAN relaxed in our DFT code, in a cell that a learned potential had quenched. A defect's structure is a minimum from a search about one site. It needn't be the lowest there, nor its charge the stable one. The cell has one defect for about 100 O, and a uniform background cancels any charge. Its O are matched to the perfect film's by the least movement, which also names any vacant site, and a distance from the defect is from the nearest of that site and its H. The O K edge is the absorption of X-rays by one O's 1s electron, in the dipole approximation, as the mean of three polarisations. The cell is made self-consistent, without spin, with a whole 1s electron or half of one taken from that O and from the cell, in the meta-GGA r²SCAN or LAK. With that density held, the empty levels are found at four special k-points. A line's energy is its level, plus the cost in total energy of the whole hole in the same functional, plus one constant for each method, which puts crystalline ZnO's highest peak at 537.6 eV, the median of seven published spectra, which span 1.1 eV. Lines are Gaussians, 1 eV wide at half height, and there are no vibrations or excitations of a second electron. Everything is for 528 to 548 eV. The edge is where the cross-section first reaches 0.25 Mb, the mean energy is weighted by it, and a peak is a maximum that stands out by 3% of the highest. An initial-state shift is the depth of r²SCAN's 1s level with no hole, less the mean in the perfect cell. For that, the levels of the half of the atoms that lie furthest from the defect are aligned with the perfect cell's. The O is the hydroxyl's, or at a vacancy the one within 4 Å whose level the vacancy changes most, up or down. It's compared with the O at the same site of the perfect film. A film's spectrum would be the mean over all its O. In, Ga and Zn count as bonded to O within 2.65, 2.35 and 2.5 Å, and to H within 2.45, 2.2 and 2.25, and H to O within 1.3.", "film's_making": "The film is modelled by 7 cubic, periodic and stoichiometric cells of 161 atoms, with no surface and no hydrogen of their own. A learned potential cooled each from a melt, at 10 K/ps from 1,900 to 700 K, at no pressure. 1 more of this film's cells was dropped for beginning to crystallise. r²SCAN relaxed the cells to zero pressure, though a cube keeps a shear stress of about 1 GPa, and aged them: it put a vacancy (neutral, and +2) or a proton at each O, or a hydride beside each metal atom, relaxed, undid that and relaxed again, and kept any form that was over 0.04 eV lower with no O–O or metal–metal bond. A wider search can still find lower ones. A sputtered or ALD film isn't made so, and its structure may differ.", "known_errors": "At three sites in r²SCAN with a whole hole, a 3×3×3 mesh in place of the four k-points changed the cross-section by 1% on average, and moved the edge and peaks by at most 0.1 eV, though a faint peak can come or go. No larger cell was tried, and no second code has repeated a spectrum.", "lab_check": "Six measured peaks of crystalline β-Ga₂O₃, In₂O₃ and Mg(OH)₂ were compared with our nearest ones. On the scale that we had fixed beforehand, from the highest peaks of ZnO and MgO, r²SCAN's with a whole hole were 1.0 eV off on average, or 30% of the peaks' spacing, which misses our bar of 15%. That matched different peaks of MgO, so after seeing the spectra we set the scale here on ZnO alone. On it the miss is 0.5 eV (15%) with a whole hole in either functional, which is no fresh test. Half a hole does as well on the oxides, but gives no separate first peak in the hydroxide. The heights weren't checked, and we found no measured spectrum of a film like these or of a defect.", "series": "O K edges: oxygen vacancies in amorphous In–Ga–Zn oxide (In:Ga:Zn = 2:1:2)", "cell": {"name": "cell 3, site 116", "atoms_with_no_defect": "In28 Ga14 Zn28 O91", "side_Å": 12.62, "film's_density_g/cm³": 6.03}, "charge": "0", "metals_about_the_vacant_site_in_the_perfect_film": "In3Ga", "atoms_within_4_Å_of_the_defect_or_described_below,_by_their_numbers_in_this_cell,_xyz_in_Å": "the vacant site: 0.00 0.00 0.00; Ga 41: -0.94 0.14 -1.26; In 21: 0.96 1.66 0.00; In 25: 1.47 -1.90 0.25; O 120: 1.14 0.62 2.06; In 1: -0.88 -0.04 2.27; O 124: 0.02 -2.00 1.76; O 113: 2.24 1.14 -1.63; O 87: -2.80 0.57 -0.95; O 70: -1.40 -1.37 -2.33; O 84: 1.48 -2.04 -1.74; O 107: -0.47 1.27 -2.80; O 101: -0.55 3.02 -0.55; O 105: -2.18 1.57 1.59; O 73: -2.67 -1.12 1.74; Ga 36: -3.38 0.36 0.88; O 82: 3.31 -1.00 0.70; Zn 69: 3.64 -0.15 -0.99; O 79: 2.40 2.73 1.13; Zn 57: 2.93 -0.18 2.50; Zn 45: -1.32 -3.44 1.23; Zn 46: 1.31 1.20 -3.47; Zn 59: 1.17 2.49 2.88", "O": "atom 120", "is": "the most changed O within 4 Å", "neighbours_(and_how_many_O_each_metal_has)": "Zn at 2.01 Å (4 O), Zn at 2.03 Å (4 O), In at 2.14 Å (5 O), In at 2.31 Å (4 O)", "from_the_defect_Å": 2.43, "in_the_perfect_film": "Zn at 1.95 Å (4 O), Zn at 1.96 Å (4 O), In at 2.16 Å (6 O), In at 2.51 Å (5 O)", "moved_from_there_Å": 0.2, "initial-state_shift_in_r²SCAN_eV": 0.38, "of_which_the_change_from_the_perfect_film_eV": 0.58, "absorption_in_the_perfect_film": {"cross-section_in_Mb_at_every_0.5_eV_from_528_eV": {"r²SCAN, whole hole": "0.00 0.00 0.00 0.00 0.01 0.04 0.13 0.30 0.53 0.73 0.89 0.92 0.87 0.75 0.64 0.58 0.61 0.72 0.75 0.64 0.50 0.45 0.49 0.57 0.61 0.61 0.60 0.59 0.53 0.44 0.37 0.33 0.33 0.36 0.37 0.38 0.42 0.44 0.41 0.40 0.39", "r²SCAN, half a hole": "0.00 0.00 0.00 0.01 0.04 0.11 0.21 0.35 0.51 0.68 0.86 0.98 1.01 0.90 0.72 0.66 0.75 0.86 0.87 0.72 0.60 0.57 0.62 0.69 0.75 0.78 0.75 0.70 0.62 0.51 0.43 0.41 0.43 0.43 0.42 0.46 0.48 0.46 0.45 0.45 0.43", "LAK, whole hole": "0.00 0.00 0.00 0.00 0.01 0.05 0.16 0.34 0.56 0.74 0.87 0.88 0.83 0.71 0.62 0.56 0.59 0.70 0.73 0.61 0.46 0.43 0.46 0.54 0.59 0.59 0.59 0.58 0.51 0.43 0.36 0.32 0.32 0.35 0.36 0.38 0.42 0.43 0.40 0.39 0.38"}, "peaks_in_eV_(and_Mb)": {"r²SCAN, whole hole": "533.3 (0.92), 536.8 (0.76), 540.0 (0.61), 546.4 (0.44)", "r²SCAN, half a hole": "533.8 (1.02), 536.7 (0.89), 540.4 (0.78), 545.9 (0.48)", "LAK, whole hole": "533.2 (0.89), 536.8 (0.74), 540.1 (0.59), 546.3 (0.43)"}, "edge_eV": {"r²SCAN, whole hole": 531.38, "r²SCAN, half a hole": 531.14, "LAK, whole hole": 531.28}, "mean_energy_eV": {"r²SCAN, whole hole": 538.58, "r²SCAN, half a hole": 538.65, "LAK, whole hole": 538.53}}, "absorption_with_the_defect": {"cross-section_in_Mb_at_every_0.5_eV_from_528_eV": {"r²SCAN, whole hole": "0.00 0.00 0.00 0.00 0.01 0.04 0.14 0.32 0.66 0.98 0.92 0.78 0.76 0.78 0.78 0.71 0.61 0.66 0.75 0.67 0.50 0.40 0.41 0.46 0.52 0.55 0.55 0.53 0.46 0.40 0.38 0.38 0.36 0.36 0.37 0.35 0.34 0.38 0.43 0.42 0.40", "r²SCAN, half a hole": "0.00 0.00 0.00 0.01 0.04 0.12 0.24 0.44 0.75 0.90 0.86 0.91 1.01 0.97 0.85 0.72 0.74 0.91 0.94 0.77 0.58 0.52 0.53 0.58 0.63 0.69 0.69 0.60 0.52 0.48 0.45 0.43 0.43 0.44 0.42 0.38 0.41 0.46 0.46 0.45 0.45", "LAK, whole hole": "0.00 0.00 0.00 0.00 0.01 0.06 0.16 0.35 0.71 0.99 0.89 0.74 0.71 0.74 0.75 0.68 0.59 0.66 0.73 0.63 0.47 0.38 0.39 0.44 0.50 0.54 0.54 0.51 0.45 0.38 0.37 0.37 0.35 0.35 0.36 0.34 0.33 0.37 0.42 0.42 0.40"}, "peaks_in_eV_(and_Mb)": {"r²SCAN, whole hole": "532.6 (0.99), 534.7 (0.79), 537.0 (0.76), 540.8 (0.55), 547.1 (0.44)", "r²SCAN, half a hole": "532.5 (0.90), 534.1 (1.01), 536.8 (0.96), 540.7 (0.70)", "LAK, whole hole": "532.5 (0.99), 534.8 (0.75), 536.9 (0.73), 540.7 (0.54)"}, "edge_eV": {"r²SCAN, whole hole": 531.35, "r²SCAN, half a hole": 531.04, "LAK, whole hole": 531.29}, "mean_energy_eV": {"r²SCAN, whole hole": 538.36, "r²SCAN, half a hole": 538.34, "LAK, whole hole": 538.32}}, "change_from_the_perfect_film_eV": {"edge": {"r²SCAN, whole hole": -0.03, "r²SCAN, half a hole": -0.1, "LAK, whole hole": 0.0}, "mean energy": {"r²SCAN, whole hole": -0.21, "r²SCAN, half a hole": -0.31, "LAK, whole hole": -0.21}}, "run_times": ["r²SCAN ground state, with core levels and field gradients, in VASP, 2 runs (160 to 161 atoms): 564 to 809 s each on 16 vCPUs (AMD EPYC).", "r²SCAN single point with a core hole, and its absorption at that density, in VASP, 2 runs (160 to 161 atoms): 2,083 to 2,216 s each on 16 vCPUs (AMD EPYC).", "r²SCAN single point with half a core hole, and its absorption at that density, in VASP, 2 runs (160 to 161 atoms): 1,338 to 1,689 s each on 16 vCPUs (AMD EPYC, Intel Xeon).", "LAK single point with a core hole, and its absorption at that density, in VASP, 2 runs (160 to 161 atoms): 1,538 to 1,965 s each on 16 vCPUs (AMD EPYC, Intel Xeon).", "LAK ground state, with core levels and field gradients, in VASP, 2 runs (160 to 161 atoms): 596 to 985 s each on 16 vCPUs (AMD EPYC)."]}